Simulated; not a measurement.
{"formula": "Pr4As3", "space_group": "I-43d", "property": "orbital make-up of the electronic states", "method": {"name": "r²SCAN+rVV10, with Löwdin's projections of the states", "program": "our DFT code", "known_error": "In our tests on 61 crystals, our DFT code and VASP agreed within 0.05 eV on a centre and 1 point on a share nine times in ten, but another choice of orbitals often changes a share by 10 to 60% of itself, and typically moves a centre by 0.1 eV, or by 0.3 for an early metal's d and 0.7 for a metal's p."}, "notes": ["Our DFT code projects the states on free atoms' orbitals, made orthogonal by Löwdin's method, and our own script averages over energy, so counts and shares are approximate.", "A shell's centre is the mean energy of the middle 80% of its filled states, over all its element's atoms, and its marks are the means around their 10% and 90% points. Its count includes its share of the bonds, so a formally empty shell has one too.", "Energies are from the Fermi level, and states are counted down to −17 eV. A shell may have gaps between its marks, so its centre is a mean and needn't be a level. Weight in a distant band can pull a mark far out, and the centre too.", "Densities of states are of both spins, and are converged to about 5%, except beside narrow peaks and in dips. Those at the Fermi level are averaged over about 0.1 eV, so beside a steep edge they take in its tail.", "The rest of the states lies in shells that aren't named, such as most elements' outer s, or in no orbital, as between the atoms. Most metals' empty p shells aren't projected on, so their neighbours' counts and shares take in part of that weight.", "The d shell of Pr is wide enough to take in part of the neighbours' states, so its weight in the filled states and at the Fermi level can be too high.", "The remaining notes are on the crystal's structure and ground state.", "Pr is calculated as trivalent, with its 4f electrons held in the core, so their moment and levels are left out. Its PAW file is pslibrary's, regenerated with an added f projector that was set by agreement with VASP."], "values": {"filled_shells": {"Pr 5d": {"electrons_per_atom": 2.2, "centre_eV": null, "lower_mark_eV": null, "upper_mark_eV": -0.2}, "As 4s": {"electrons_per_atom": 1.5, "centre_eV": -10.82, "lower_mark_eV": -11.1, "upper_mark_eV": -10.6}, "As 4p": {"electrons_per_atom": 3.7, "centre_eV": -2.88, "lower_mark_eV": -4.0, "upper_mark_eV": -2.0}}, "states_at_the_fermi_level_per_eV_per_atom": 0.96, "mean_states_per_eV_per_atom_in_ranges_from_the_fermi_level": {"−1.5 to 0 eV": 0.29, "−0.3 to 0 eV": 0.9, "0 to 0.3 eV": 0.88, "0 to 1.5 eV": 0.64}, "shares_at_the_fermi_level_percent": {"Pr 5d": 85, "As 4p": 8, "the rest": 6}, "states_at_the_fermi_level_per_eV_per_atom_of_its_element": {"Pr 5d": 1.43, "As 4s": 0.01, "As 4p": 0.19}}, "structure": {"cell": {"a": 9.065}, "sites": [["Pr", "16c", 0.0665, 0.0665, 0.0665], ["As", "12a", 0.375, 0, 0.25]], "relaxed_in": "r²SCAN+rVV10", "starting_structure": "a calculated one from the Materials Project"}, "ground_state": {"method": "r²SCAN+rVV10", "program": "our DFT code", "energy_above_hull_meV_per_atom": 33, "magnetic_order_without_4f_moments": "none"}, "notes_on_the_results": {"notes": ["Part of Pr 5d lies far down, among the s bands, which pull its lower mark down to −7.1 eV, and can pull its centre too, which comes out at −2.29 eV, so neither is given as a value.", "Within 1.5 eV of the Fermi level the density of states, per eV and atom and averaged over about 0.1 eV, is highest (1.05) at −0.30 eV. It stays above half of that from −0.42 to +0.33 eV. Unaveraged, it is under 0.002, as in a gap or a very light band, from about −1.23 to −0.73 eV."]}, "run_times": {"this_property": ["Our DFT code, r²SCAN+rVV10 single point with density of states (14 atoms, 6×6×6 k-mesh, 10×10×10 k-mesh for the density of states): 44 s on 16 vCPUs (AMD EPYC)."]}}